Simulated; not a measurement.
{"formula": "AgTeSe", "space_group": "I4mm", "property": "relaxed structure and formation energy", "method": {"name": "r²SCAN+rVV10", "program": "dft"}, "notes": ["A learned potential took the relaxation's first steps, and DFT finished it. No distortion of lower symmetry was looked for, except any that an order of spins or orbitals brings, so the crystal may be unstable against one.", "The values with spin–orbit coupling rest on a further run, with no atom moved. All the others leave it out.", "The hull is built from a list of measured and predicted phases of these elements, in the same method. Most of those were relaxed by a learned potential and then loosely by DFT, which in a few left the potential's cell as it was.", "In our tests the cohesive energies of 22 transition metals missed by 0.4 eV per atom on average, and a compound carries its elements' errors in proportion.", "The states at the Fermi level are averaged over about 0.1 eV.", "A label such as Ag1 counts that element's sites, in the structure's order.", "The formation energy is relative to fcc Ag, trigonal Te and trigonal Se."], "structure": {"cell": {"a": 4.061, "c": 17.481}, "sites": [["Ag", "2a", 0, 0, 0], ["Ag", "2a", 0, 0, 0.3285], ["Te", "2a", 0, 0, 0.4899], ["Te", "2a", 0, 0, 0.6715], ["Se", "2a", 0, 0, 0.168], ["Se", "2a", 0, 0, 0.8227]], "relaxed_in": "r²SCAN+rVV10", "before_relaxation": {"source": "a calculated one from the Alexandria database", "space_group": "I4mm", "cell": {"a": 4.087, "c": 18.333}, "sites": [["Ag", "2a", 0, 0, 0], ["Ag", "2a", 0, 0, 0.3218], ["Te", "2a", 0, 0, 0.4773], ["Te", "2a", 0, 0, 0.6644], ["Se", "2a", 0, 0, 0.1579], ["Se", "2a", 0, 0, 0.806]]}}, "values": {"formation_energy_eV_per_atom": -0.035, "energy_above_hull_meV_per_atom": 37, "cohesive_energy_eV_per_atom": 2.83, "band_gap_eV": 0.0, "states_at_fermi_level_per_eV_per_atom": 0.4, "unenhanced_sommerfeld_coefficient_mJ_per_K2_per_mol_of_atoms": 0.95, "density_g_per_cm3": 7.24, "volume_Å3_per_atom": 24.03, "magnetic_order": "none", "formation_energy_with_spin_orbit_eV_per_atom": -0.03, "band_gap_with_spin_orbit_eV": 0.0, "states_at_fermi_level_with_spin_orbit_per_eV_per_atom": 0.4, "dimensions_of_bonding": 3, "is_polar": true, "nearest_neighbours_Å": {"Te–Se": 2.64, "Ag–Se": 2.81, "Ag–Te": 2.82}, "neighbours": {"Ag1": "4 Te at 2.88 Å and 2 Se at 2.94 and 3.10 Å [AgTe₄Se₂ octahedron, angles 86 to 94°]", "Ag2": "5 Se (1 at 2.81 and 4 at 2.87 Å) and 1 Te at 2.82 Å [AgSe₅Te octahedron]", "Te1": "5 Ag (1 at 2.82 and 4 at 2.88 Å) and 1 Te at 3.17 Å", "Te2": "5 Se (1 at 2.64 and 4 at 2.87 Å) and 1 Te at 3.17 Å", "Se1": "2 Ag at 2.81 and 2.94 Å and 4 Te at 2.87 Å", "Se2": "1 Te at 2.64 Å and 5 Ag (4 at 2.87 and 1 at 3.10 Å)"}, "lowest_mixture_of_other_formulas": [{"formula": "Ag2Se", "space_group": "P2_12_12_1", "share_of_atoms": 0.5, "formation_energy_eV_per_atom": -0.125, "structure_is_from": "the Materials Project"}, {"formula": "Te2Se", "space_group": "C2", "share_of_atoms": 0.5, "formation_energy_eV_per_atom": -0.019, "structure_is_from": "our own calculations"}], "energy_above_that_mixture_meV_per_atom": 37}, "notes_on_the_results": {"notes": ["Through its 2 Se, Ag1 shares corners with 5 Ag (Ag–Se–Ag 88 to 180°) and 5 Te. Through its 5 Se, Ag2 shares edges with 4 Ag and 4 Te, and corners with 9 Ag (Ag–Se–Ag 88 to 180°). Through its 5 Se, Te2 shares edges with 4 Ag and 4 Te, and corners with 5 Ag and 4 Te (Te–Se–Te 178°).", "Another structure of this formula, one from Alexandria in space group R3m, lies 11 meV per atom above the crystal.", "No lower state came from starting with parallel or opposed spins. The first, coarse run had moments, which died in the relaxation."], "on_the_method": {"known_error": "On compounds with a large volume per atom in our tests, it missed measured formation enthalpies by 0.06 eV per atom and volumes by 1.7% on average. Its competing phases and elements may have used any of our builds. Put on one zero, their energies agreed within 0.13 meV per atom in nine of ten, but about one magnetic run in fifty ended in another state."}}, "run_times": {"relaxation_and_ground_state": ["The learned potential PET-MAD, first guess at the structure, which DFT may not use (6 atoms): 10 s on 4 vCPUs (AMD EPYC).", "r²SCAN+rVV10 single point, 11 runs: from 11 s (6 atoms, 243 k-points, light settings) to 38 s (12 atoms, 128 k-points, spin-polarised, light settings) on 4 vCPUs (Intel Xeon), summing to 3.8 min.", "r²SCAN+rVV10 single point, 3 runs (12 atoms, spin-polarised, light settings): from 8 s to 20 s (both of those: 128 k-points) on 16 vCPUs (Intel Xeon), summing to 41 s.", "r²SCAN+rVV10 relaxation, 2 runs (6 atoms, 243 k-points, spin-polarised, 9 steps): 18 to 21 s each on 16 vCPUs.", "r²SCAN+rVV10 single point with band energies (6 atoms, 400 k-points, bands at 157 k-points): 16 s on 16 vCPUs (Intel Xeon).", "r²SCAN+rVV10 single point with density of states (6 atoms, 147 k-points, 1,176-point k-mesh for the density of states): 27 s on 4 vCPUs (Intel Xeon).", "r²SCAN+rVV10+SOC single point with density of states (6 atoms, 147 k-points, 1,176-point k-mesh for the density of states): 26 s on 16 vCPUs (Intel Xeon).", "Together these used 50 vCPU-minutes."]}}